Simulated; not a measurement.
{"formula": "La6NiRhIn2", "space_group": "P-1", "property": "Bader charges", "method": {"name": "r²SCAN, with Bader's analysis of the density", "program": "our DFT code", "known_error": "In our tests on over 100 crystals, our DFT code's and VASP's mean charges of an element differed by 0.01 e in the median, and by about 0.3 e at most, in perchlorates, where our DFT code's match a calculation with all the electrons."}, "notes": ["Sites are numbered by element in the order of the structure's list, and are given only where an element's atoms differ by 0.05 e or more.", "A Bader charge is not an oxidation state: in a salt it's usually smaller, and in an alloy it also counts how the atoms share the space.", "Our own script averages the atoms' charges, and gives any maximum of the density on a bond between two like atoms of a non-metal or metalloid to those atoms.", "Electrons between the atoms, as in an electride, count as an atom's unless the density has a maximum there."], "caution": "The crystal's structure or ground state is in some doubt; see the notes after the results.", "values": {"mean_charges_e": {"La": 1.17, "Ni": -1.52, "Rh": -1.68, "In": -1.9}, "charges_of_unlike_sites_e": {"La1": 1.14, "La2": 1.23, "La3": 1.14}, "mean_basin_volumes_Å3": {"La": 27.9, "Ni": 23.7, "Rh": 28.4, "In": 51.7}}, "structure": {"cell": {"a": 7.538, "b": 7.685, "c": 7.7, "alpha": 120.98, "beta": 117.1, "gamma": 90.39}, "sites": [["La", "2i", 0.1781, 0.6858, 0.9205], ["La", "2i", 0.2564, 0.1777, 0.5091], ["La", "2i", 0.3087, 0.2521, 0.0768], ["Ni", "1a", 0, 0, 0], ["Rh", "1e", 0.5, 0.5, 0], ["In", "2i", 0.2545, 0.7451, 0.5112]], "relaxed_in": "r²SCAN", "starting_structure": "a calculated one from the Alexandria database"}, "ground_state": {"method": "r²SCAN", "program": "our DFT code", "energy_above_hull_meV_per_atom": 74, "magnetic_order": "none"}, "notes_on_the_results": {"notes": ["The remaining notes are on the crystal's structure and ground state.", "The crystal's relaxation moved far from the starting structure."]}, "run_times": {"this_property": ["Our DFT code, r²SCAN single point with Bader charges (10 atoms, 7×7×7 k-mesh): 23 s on 16 vCPUs (AMD EPYC)."]}}